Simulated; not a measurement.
{"step": "C2H2* → 2 CH*", "covered_by": "CO*, 6 in the cell, or 6.0 a nm²", "face": "Rh(111)", "about": "Part of a network of reactions for the thermal atomic layer deposition of Rh on itself. The slab was cut from the crystal at rev-vdW-DF2's lattice (a = 3.811 Å), and is 6.6 Å thick, with its lowest 50% of atoms held. In rev-vdW-DF2's tests of this slab with Cl, CO and an adatom, a finer k-mesh than the energies' moved an energy of adsorption by up to 0.01 eV (0.6%), a wider cell (where the site was the same) by 0.04 eV (2.1%), and more held layers by 0.06 eV (3.0%), where the percentages are of those energies' mean size. The clean slab has no moment in rev-vdW-DF2, but r²SCAN+rVV10 has a magnetic state that is 3 meV an atom lower, which isn't used.", "method": "Plane-wave PAW DFT in our DFT code. rev-vdW-DF2 made the structures and vibrations, from starts that learned potentials proposed, and r²SCAN+rVV10, optB88-vdW and RPBE are single points on those structures. optB88-vdW is close kin to rev-vdW-DF2, so their agreement shows little. RPBE has no dispersion, so it binds large fragments too weakly, to the slab and to each other. A star marks what is adsorbed. Energies are electronic, with no zero-point energy unless they say so. PET-MAD ran with D3 dispersion. The slab is Rh64, with its lowest 32 atoms held, in a cell of 1.01 nm² by 22.5 Å, with a dipole correction. Its k-mesh is 2×2 shifted for structures and 3×3 shifted for energies, which are extrapolated from a Gaussian smearing of 0.2 eV. Each energy had a search for lower electronic states. rev-vdW-DF2's also tested for a magnet, and the other methods have spin only where it found one. In a bond or a structure the slab's atoms are marked (s) and the layer's (l), and z is from the slab's highest atom under the layer alone. Atoms count as bonded within 1.22 times the sum of their covalent radii plus 0.1 Å, and hollows of different stacking aren't told apart. Wavenumbers are with the slab held still, so by the reduced mass the stretch of a bond to one of its atoms is too low, by up to about half where that atom is much the lighter. The layer is held still too, so the stretch of a heavy atom's bond to one of its light atoms can be several times too low. The layer's copies are spectators, and whatever the equation names is added to them. Every structure has that same count, which stay whole on the slab but are arranged anew, and its energy is taken against the layer alone, as its own search arranged it, which needn't be the lowest way. What is added can squeeze the spectators into the rest of a small cell, which can cost more than on a wide face at this coverage. Only a metal atom that is added, bare or in a complex, may bond to spectators, and not if one of its ligands is their like. Any other bond to one counts as another species, and so as another step. Whether such a layer would form, or last at a process's temperature, isn't tested here. Each reactant and product is at its lowest found, in a cell of its own with the whole layer.", "the_layer_alone_in_rev-vdW-DF2": {"copies_by_their_bonds": {"C to 3 Rh": 6}}, "search": "The learned potential PET-MAD began 18 scans and 40 guesses with the bonds half made, tried tops in 112 further arrangements of the spectators, and refined the lowest. DFT tried 3 of its lowest paths, and a lower one may exist. Moves between sites, of the spectators too, are taken to be faster than the step.", "known_errors": ["Against 15 barriers of small molecules on Ru, Rh, Ir and NiAl, derived from measurements (three are those of functionals that match molecular beams, one of them RPBE), the mean absolute error was 0.41 eV (46% of the mean size) in rev-vdW-DF2, 0.50 (55%) in r²SCAN+rVV10, 0.35 (39%) in optB88-vdW and 0.16 (18%) in RPBE. On average rev-vdW-DF2 put the 7 from the gas 0.56 eV (77%) too low, the 5 splittings on the surface 0.29 eV (31%) too low and the 3 recombinations 0.28 eV (22%) too high. In rev-vdW-DF2, 29 differences between them of over 0.2 eV (0.87 on average) were 58% off, and 86% had the right sign. So rev-vdW-DF2 missed our pass mark (0.2 eV and 25%, with differences under 50% off and 85% right in sign). RPBE met it. Trends between faces are barely tested. No measured case had a halogen, a precursor or a large ligand, or was on Mo or a silicide.", "That check is of clean faces. Among spectators only two values were checked, water's binding among O on Ru and CO's barrier to burning among O on Rh (with 0.44 of a layer, against the measured 0.5), and the mean absolute error was 0.18 eV (20% of the mean size) in rev-vdW-DF2, 0.33 (37%) in r²SCAN+rVV10, 0.18 (21%) in optB88-vdW and 0.27 (30%) in RPBE. These are too few for a pass.", "A lower arrangement may exist. A fragment that is no step's reactant has seldom had such a start.", "Of 161 random states and tops on covered faces, a search twice as long from another seed found one lower by over 0.1 eV for 29 (18%), by 1.12 eV at most, and only a higher one for 25. It found one for 1 of the 2 that had none.", "In 14 random cases with no spin in the narrower cells, VASP's r²SCAN+rVV10 gave the saddles' heights over their two ends within 0.008 eV of this program's on average (1.0% of their mean size), and 0.04 eV at worst."], "outcome": "The top is a saddle that was converged on DFT's forces, with a negative curvature along its mode. DFT relaxations from its two sides gave the structures before and after it. Those could stop at 0.05 eV/Å, so either may be a shelf and no true minimum. The C–C distance is already 2.16 Å in the minimum before this saddle, which is past what counts as a bond. DFT also followed that first stretch, and its top lies 0.06 eV lower in rev-vdW-DF2.", "top_above_the_reactants_eV": {"covered": {"rev-vdW-DF2": 0.71, "r²SCAN+rVV10": 0.71, "optB88-vdW": 0.75, "RPBE": 0.67, "range": "0.08 eV, 11% of their mean size (0.04 eV without RPBE)"}, "clean": {"rev-vdW-DF2": 0.68, "r²SCAN+rVV10": 0.65, "optB88-vdW": 0.73, "RPBE": 0.72}}, "top_above_the_free_molecule_eV": {"covered": {"rev-vdW-DF2": -2.12, "r²SCAN+rVV10": -2.41, "optB88-vdW": -1.95, "RPBE": -1.24, "range": "1.17 eV, 61% of their mean size (0.46 eV without RPBE)", "signs": "agree"}, "clean": {"rev-vdW-DF2": -2.18, "r²SCAN+rVV10": -2.5, "optB88-vdW": -1.98, "RPBE": -1.37}}, "top_above_the_products_eV": {"covered": {"rev-vdW-DF2": 1.06, "r²SCAN+rVV10": 1.12, "optB88-vdW": 1.06, "RPBE": 1.05, "range": "0.07 eV, 7% of their mean size (0.06 eV without RPBE)"}, "clean": {"rev-vdW-DF2": 1.14, "r²SCAN+rVV10": 1.21, "optB88-vdW": 1.13, "RPBE": 1.13}}, "reaction_energy_eV": {"covered": {"rev-vdW-DF2": -0.35, "r²SCAN+rVV10": -0.42, "optB88-vdW": -0.31, "RPBE": -0.38, "range": "0.11 eV, 30% of their mean size (0.11 eV without RPBE)", "signs": "agree"}, "clean": {"rev-vdW-DF2": -0.46, "r²SCAN+rVV10": -0.57, "optB88-vdW": -0.4, "RPBE": -0.4}}, "rise_of_the_top_from_the_clean_face_eV": {"rev-vdW-DF2": 0.05, "r²SCAN+rVV10": 0.09, "optB88-vdW": 0.03, "RPBE": 0.14, "range": "0.11 eV, of values near zero (0.06 eV without RPBE)", "signs": "too near zero to tell"}, "rates": {"about": "By transition-state theory, at kT/h over the highest in free energy of the top and the two sides, with no tunnelling, diffusion or count of equivalent paths. Where two fragments meet, a constant is per site, and is to be multiplied by both coverages. The adsorbate's atoms vibrate harmonically on a rigid slab, with imaginary modes and those under 50 cm⁻¹ raised to that, which understates the entropy of what is loosely bound. They leave out the layer's own vibrations and the entropy of its arrangements.", "°C": [200, 300, 400], "forward": {"rev-vdW-DF2_zero_point_change_to_the_top_eV": -0.07, "rev-vdW-DF2_prefactor_over_the_top_at_300_°C_per_s": "4.8e+12", "log10_rate_constant_per_s": {"rev-vdW-DF2": [5.9, 7.1, 8.0], "r²SCAN+rVV10": [5.9, 7.1, 8.0], "optB88-vdW": [5.4, 6.7, 7.6], "RPBE": [6.2, 7.4, 8.2], "range": [0.8, 0.7, 0.6], "range_without_RPBE": [0.5, 0.4, 0.4]}}, "backward": {"rev-vdW-DF2_zero_point_change_to_the_top_eV": 0.0, "rev-vdW-DF2_prefactor_over_the_top_at_300_°C_per_s": "6.3e+12", "log10_rate_constant_per_s": {"rev-vdW-DF2": [1.5, 3.5, 4.9], "r²SCAN+rVV10": [0.8, 2.9, 4.4], "optB88-vdW": [1.5, 3.5, 4.9], "RPBE": [1.5, 3.5, 4.9], "range": [0.7, 0.6, 0.5], "range_without_RPBE": [0.7, 0.6, 0.5]}}, "from_the_gas": {"about": "Of an ideal gas that is trapped at every collision, and then either leaves or takes this step, on 15 sites a nm². It assumes a free way to where the path begins, which may be a ready hole in the layer, so the real chance may be orders of magnitude lower.", "collisions_per_site_and_s_at_10_Pa": [16000.0, 14000.0, 13000.0], "log10_chance_per_collision_if_the_way_in_is_free": {"rev-vdW-DF2": [0.0, 0.0, 0.0], "r²SCAN+rVV10": [0.0, 0.0, 0.0], "optB88-vdW": [0.0, 0.0, 0.0], "RPBE": [0.0, 0.0, 0.0], "range": [0.0, 0.0, 0.0], "range_without_RPBE": [0.0, 0.0, 0.0]}}}, "in_rev-vdW-DF2": {"apart": {"C2H2*": "C to 2 Rh (×2)", "CH*": "C to 3 Rh"}, "along_the_path": {"before": {"eV_against_the_top_on_the_structures_mesh": -0.08, "parting_C1–C3_Å": 2.16, "bonded": "C to 3 Rh (×2)"}, "top": {"eV_against_the_top_on_the_structures_mesh": 0.0, "parting_C1–C3_Å": 2.31, "bonded": "C to 3 Rh (×2)"}, "after": {"eV_against_the_top_on_the_structures_mesh": -0.94, "parting_C1–C3_Å": 2.83, "bonded": "C to 3 Rh (×2)"}}, "at_the_top": {"bonds_to_the_slab_Å": {"C1–Rh(s)": [1.86, 1.96, 2.42], "C3–Rh(s)": [1.92, 2.0, 2.04]}, "own_bonds_Å": {"C1–H2": 1.1, "C3–H4": 1.1}, "bader_charge_e": -0.33, "bader_charges_e": {"C1": -0.3, "H2": 0.14, "C3": -0.29, "H4": 0.12}, "work_function_eV": {"the_layer_alone": 6.9, "with_it": 6.53}, "wavenumbers_cm-1": "221i 339 472 534 623 643 695 755 840 885 3002 3009", "to_the_nearest_spectators_Å": ["C3–C(l) 2.98", "C1–C(l) 3.34", "C1–C(l) 3.63"], "structure_Å": "C1 0.00 0.00 1.25; H2 0.06 -0.01 2.35; C3 -1.73 -1.53 1.27; H4 -1.82 -1.53 2.37; Rh(s) -0.18 -2.15 0.16; Rh(s) -1.55 0.10 0.05; Rh(s) 1.23 0.20 -0.13; Rh(s) -2.93 -2.23 -0.06; C(l) -4.30 -3.05 1.40; C(l) 1.26 -3.08 1.46; C(l) -1.51 3.30 1.35"}}, "notes": ["On the clean face, the C–C distance is already 2.11 Å in the minimum before the saddle, which is past what counts as a bond."], "doubts": ["The barrier to getting through the layer from the gas has no estimate here, and may be what limits this step."], "run_times": ["a search for a fragment's layers with the learned potential PET-MAD (104 atoms): 1,546 s on 16 vCPUs (AMD EPYC).", "anneals by molecular dynamics, and relaxations with a learned potential, and not DFT (76 atoms): 81 s on one shared H100.", "relaxations with a learned potential, and not DFT (76 atoms): 2 s on one shared H100.", "rev-vdW-DF2 relaxation of a slab in our DFT code, 5 runs (76 atoms): 43 to 188 s each on 16 vCPUs (AMD EPYC).", "rev-vdW-DF2 single point on a slab in our DFT code, with a search for lower electronic states, 4 runs (76 to 80 atoms): 33 to 343 s each on 16 vCPUs (AMD EPYC, Intel Xeon).", "a search for a fragment's poses with the learned potential PET-MAD (68 atoms): 91 s on 16 vCPUs (AMD EPYC).", "a search for a step's saddles with the learned potential PET-MAD, 3 runs (68 to 80 atoms): 241 to 1,319 s each on 16 vCPUs (AMD EPYC).", "a search for a fragment's poses among spectators with the learned potential PET-MAD (80 atoms): 197 s on 16 vCPUs (AMD EPYC).", "rev-vdW-DF2 search for a saddle and its ends in our DFT code, with the learned potential PET-MAD choosing the steps, 2 runs (80 atoms): 721 to 2,002 s each on 16 vCPUs (Intel Xeon).", "r²SCAN+rVV10 single point on a slab in our DFT code, with a search for lower electronic states, 2 runs (76 to 80 atoms): 191 to 420 s each on 16 vCPUs (AMD EPYC, Intel Xeon).", "optB88-vdW single point on a slab in our DFT code, with a search for lower electronic states, 2 runs (76 to 80 atoms): 56 to 68 s each on 16 vCPUs (AMD EPYC).", "RPBE single point on a slab in our DFT code, with a search for lower electronic states, 2 runs (76 to 80 atoms): 42 to 45 s each on 16 vCPUs (AMD EPYC).", "rev-vdW-DF2 force constants of an adsorbate by finite differences in our DFT code (80 atoms): 355 s on 16 vCPUs (AMD EPYC)."]}